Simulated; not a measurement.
{"formula": "Rh2GeSb", "space_group": "Pmn2_1", "property": "Bader charges", "method": {"name": "r²SCAN, with Bader's analysis of the density", "program": "our DFT code", "known_error": "In our tests on over 100 crystals, our DFT code's and VASP's mean charges of an element differed by 0.01 e in the median, and by about 0.3 e at most, in perchlorates, where our DFT code's match a calculation with all the electrons."}, "notes": ["A Bader charge is not an oxidation state: in a salt it's usually smaller, and in an alloy it also counts how the atoms share the space.", "Our own script averages the atoms' charges, and gives any maximum of the density on a bond between two like atoms of a non-metal or metalloid to those atoms.", "Electrons between the atoms, as in an electride, count as an atom's unless the density has a maximum there.", "The values leave out spin–orbit coupling."], "structure": {"cell": {"a": 3.719, "b": 5.698, "c": 6.378}, "sites": [["Rh", "2a", 0, 0.238, 0], ["Rh", "2a", 0, 0.7558, 0.1015], ["Ge", "2a", 0, 0.0497, 0.3894], ["Sb", "2a", 0, 0.5626, 0.7203]], "relaxed_in": "r²SCAN", "starting_structure": "a calculated one from the Open Quantum Materials Database"}, "values": {"mean_charges_e": {"Rh": -0.46, "Ge": 0.36, "Sb": 0.56}, "mean_basin_volumes_Å3": {"Rh": 17.2, "Ge": 14.9, "Sb": 18.4}}, "ground_state": {"method": "r²SCAN", "program": "our DFT code", "energy_above_hull_meV_per_atom": 17, "magnetic_order": "none"}, "notes_on_the_results": {"notes": ["The remaining notes are on the crystal's structure and ground state.", "The crystal lies 17 meV per atom above another structure of this formula, one built by analogy with a form of Rh₂GeP, in space group P2_1/c."]}, "run_times": {"this_property": ["Our DFT code, r²SCAN single point with Bader charges (8 atoms, 672 k-points): 78 s on 4 vCPUs (Intel Xeon)."]}}